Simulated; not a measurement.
{"formula": "Y5Ga6", "space_group": "Cmmm", "property": "electric field gradients and quadrupole couplings", "method": {"name": "r²SCAN", "program": "dft", "known_error": "In our tests on 74 crystals, none a known magnet or with a U, 83 quadrupole couplings lay typically 10% from the measured ones, but small ones can be far off, and in four salts with nearly degenerate d orbitals Fe's Mössbauer splittings were mostly 1.6 to 3 times too large."}, "notes": ["The gradients are for atoms at rest. Vzz is the tensor's principal value of largest size. A coupling is the size of eQVzz/h, for the isotope's tabulated quadrupole moment Q (Stone, IAEA, INDC(NDS)-0833, 2021). A site's number counts its element's sites in the structure's order.", "The gradients are those of the magnetic state, whose order, uneven filling of the orbitals or slight distortion can give a site a gradient or an asymmetry that the structure's symmetry forbids. Where it makes a site's atoms differ, the largest is given. An NQR line leaves out the hyperfine field of that order, which would split it."], "caution": "Some of these results are doubtful; see the notes after them.", "structure": {"cell": {"a": 4.097, "b": 29.057, "c": 4.269}, "sites": [["Y", "2a", 0, 0, 0], ["Y", "4i", 0, 0.3843, 0], ["Y", "4j", 0, 0.1977, 0.5], ["Ga", "4i", 0, 0.2774, 0], ["Ga", "4j", 0, 0.0903, 0.5], ["Ga", "4j", 0, 0.4585, 0.5]], "relaxed_in": "r²SCAN", "starting_structure": "a guess, made by putting other elements into another crystal's structure, and relaxing or resizing it with learned potentials"}, "values": {"sites": {"Y1": {"Vzz_1e21_V_per_m2": 2.16, "asymmetry": 0.45}, "Y2": {"Vzz_1e21_V_per_m2": 1.71, "asymmetry": 0.34}, "Y3": {"Vzz_1e21_V_per_m2": 1.28, "asymmetry": 0.88}, "Ga1": {"Vzz_1e21_V_per_m2": -2.88, "asymmetry": 0.94, "Vzz_axis": "along c", "isotope": "69Ga", "quadrupole_coupling_size_MHz": 11.9, "highest_NQR_line_MHz": 6.77}, "Ga2": {"Vzz_1e21_V_per_m2": 0.64, "asymmetry": 0.83, "Vzz_axis": "along b", "isotope": "69Ga", "quadrupole_coupling_size_MHz": 2.65, "highest_NQR_line_MHz": 1.47}, "Ga3": {"Vzz_1e21_V_per_m2": -1.17, "asymmetry": 0.43, "Vzz_axis": "along b (towards a neighbouring Ga)", "isotope": "69Ga", "quadrupole_coupling_size_MHz": 4.82, "highest_NQR_line_MHz": 2.49}}}, "ground_state": {"method": "r²SCAN", "program": "dft", "energy_above_hull_meV_per_atom": 2, "magnetic_order": "ferromagnetic", "kind_of_order_is_decided_in_this_method": false}, "notes_on_the_results": {"notes": ["By Löwdin's projections, Ga1's p orbital along the axis of Vzz holds 0.94 electrons, and the two across it 0.82 each on average; Ga2's p orbital along the axis of Vzz holds 0.89 electrons, and the two across it 0.85 each on average; Ga3's p orbital along the axis of Vzz holds 0.80 electrons, and the two across it 0.84 each on average. These counts move charge from anions to cations, so they compare only between sites with like neighbours, and to about 0.03 electron. In our tests an imbalance of under 0.2 electron followed the gradient poorly.", "At Y1, Y2 and Y3, a coarser mesh of k-points may change the gradient by up to a quarter, or by 0.04 × 10²¹ V/m² where it is small.", "Where the asymmetry is near 1, Vzz's sign and axis say little.", "The remaining notes are on the crystal's structure and ground state.", "The magnetic order is undecided, since a rougher run with opposed spins, which are slight within the atomic spheres, ended near or below parallel spins and wasn't followed up. DFT often gives a metal weak moments that the real one lacks, so this one's may not be real."]}, "run_times": {"this_property": ["r²SCAN single point with electric field gradients, 2 runs (11 atoms, spin-polarised): 38 s (480 k-points) and 63 s (880 k-points) on 16 vCPUs (AMD EPYC).", "r²SCAN single point (11 atoms, 480 k-points, spin-polarised): 38 s on 16 vCPUs (AMD EPYC).", "Together these used 37 vCPU-minutes."]}}